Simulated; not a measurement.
{"formula": "Rb2GeSi3O9", "space_group": "P6_3/m", "property": "electric field gradients and quadrupole couplings", "method": {"name": "r²SCAN", "program": "dft", "known_error": "In our tests on 74 crystals, 83 quadrupole couplings of various elements lay typically 10% from the measured ones, and within 25% four times in five, though small ones can be far off."}, "notes": ["The gradients are for atoms at rest. Vzz is the tensor's principal value of largest size. A coupling is the size of eQVzz/h, for the isotope's tabulated quadrupole moment Q (Stone, IAEA, INDC(NDS)-0833, 2021). A site's number counts its element's sites in the structure's order.", "The remaining notes are on the crystal's structure and ground state.", "The gap in r²SCAN is typically 20 to 30% too narrow, by our tests."], "structure": {"cell": {"a": 6.828, "c": 9.753}, "sites": [["Rb", "4f", "1/3", "2/3", 0.0595], ["Ge", "2b", 0, 0, 0], ["Si", "6h", 0.3728, 0.1392, 0.25], ["O", "6h", 0.4988, 0.4175, 0.25], ["O", "12i", 0.034, 0.7919, 0.6092]], "relaxed_in": "r²SCAN", "starting_structure": "a calculated one from the Materials Cloud three-dimensional crystals database, as copied in the data set Massive Atomic Diversity"}, "values": {"sites": {"Rb": {"Vzz_1e21_V_per_m2": 7.27, "asymmetry": 0.0, "Vzz_axis": "along c", "isotope": "87Rb", "quadrupole_coupling_size_MHz": 23.5, "highest_NQR_line_MHz": 11.7}, "Ge": {"Vzz_1e21_V_per_m2": -1.48, "asymmetry": 0.0, "isotope": "73Ge", "quadrupole_coupling_size_MHz": 7.02, "highest_NQR_line_MHz": 1.17}, "Si": {"Vzz_1e21_V_per_m2": 3.55, "asymmetry": 0.75}, "O1": {"Vzz_1e21_V_per_m2": 8.06, "asymmetry": 0.35, "isotope": "17O", "quadrupole_coupling_size_MHz": 4.99, "highest_NQR_line_MHz": 1.46}, "O2": {"Vzz_1e21_V_per_m2": 9.24, "asymmetry": 0.24, "isotope": "17O", "quadrupole_coupling_size_MHz": 5.72, "highest_NQR_line_MHz": 1.7}}}, "ground_state": {"method": "r²SCAN", "program": "dft", "energy_above_hull_meV_per_atom": 0, "magnetic_order": "none"}, "run_times": {"this_property": ["r²SCAN single point with electric field gradients (30 atoms, 144 k-points): 7 s on 16 vCPUs (AMD EPYC)."]}}